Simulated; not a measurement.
{"formula": "YFeC2", "space_group": "Amm2", "property": "relaxed structure and formation energy", "method": {"name": "r²SCAN", "program": "dft", "known_error": "On magnetic metals in our tests, it missed measured formation enthalpies by 0.08 eV per atom and volumes by 2% on average. Its competing phases and elements may have used any of our builds. Put on one zero, their energies agreed within 0.13 meV per atom in nine of ten, but about one magnetic run in fifty ended in another state."}, "notes": ["A learned potential took the relaxation's first steps, and DFT finished it. No distortion of lower symmetry was looked for, except any that an order of spins or orbitals brings, so the crystal may be unstable against one.", "The hull is built from a list of measured and predicted phases of these elements, in the same method. Most of those were relaxed by a learned potential and then loosely by DFT, which in a few left the potential's cell as it was.", "In our tests the cohesive energies of 22 transition metals missed by 0.4 eV per atom on average, and a compound carries its elements' errors in proportion.", "The formation energy is relative to hcp Y (ferromagnetic in r²SCAN, unlike the real metal; the moments lower that metal by about 40 meV per Y atom), ferromagnetic bcc Fe and graphite.", "Our list of phases has no other structure of this formula, so none was compared.", "r²SCAN puts the magnetic metals Cr, Fe and Co too low in energy beside many of their compounds, so one that has been made can seem unstable, most of all where that element is among its competing phases. In our tests, the formation energies of CoSb, Co₂P, Zr₂Co, HfCo₂, FeGe, FeSi and Cr₃Si lay about 0.1 to 0.2 eV per atom above measured ones, but those of Pt's alloys with Cr or Fe (CrPt₃, FePt, FePt₃ and Fe₃Pt) lay about as far below.", "r²SCAN can give a metal moments that are too large, or that the real one lacks, and can choose the wrong order."], "caution": "Some of these results are doubtful; see the notes after them.", "structure": {"cell": {"a": 3.745, "b": 4.521, "c": 5.886}, "sites": [["Y", "2a", 0, 0, 0], ["Fe", "2b", 0.5, 0, 0.4066], ["C", "4e", 0.5, 0.1562, 0.7169]], "relaxed_in": "r²SCAN", "before_relaxation": {"source": "a calculated one from the Open Quantum Materials Database", "space_group": "Amm2", "cell": {"a": 3.64, "b": 4.539, "c": 5.915}, "sites": [["Y", "2a", 0, 0, 0], ["Fe", "2b", 0.5, 0, 0.3907], ["C", "4e", 0.5, 0.1543, 0.7062]]}}, "values": {"formation_energy_eV_per_atom": -0.282, "energy_above_hull_meV_per_atom": 28, "cohesive_energy_eV_per_atom": 6.29, "band_gap_eV": 0.0, "states_at_fermi_level_per_eV_per_atom": 0.04, "unenhanced_sommerfeld_coefficient_mJ_per_K2_per_mol_of_atoms": 0.09, "density_g_per_cm3": 5.63, "volume_Å3_per_atom": 12.45, "magnetic_order": "antiferromagnetic", "kind_of_order_is_decided_in_this_method": true, "net_moment_μB_per_formula_unit": 0.0, "dimensions_of_bonding": 3, "is_polar": true, "nearest_neighbours_Å": {"C–C": 1.41, "Fe–C": 1.91, "Y–C": 2.6}, "neighbours": {"Y": "8 C (4 at 2.60 and 4 at 2.75 Å) and 6 Fe (4 at 2.99 and 2 at 3.04 Å)", "Fe": "4 C (2 at 1.91 and 2 at 1.96 Å) and 6 Y (4 at 2.99 and 2 at 3.04 Å)", "C": "1 C at 1.41 Å, 2 Fe at 1.91 and 1.96 Å and 4 Y (2 at 2.60 and 2 at 2.75 Å)"}, "shortest_distances_of_other_pairs_Å": {"Y–Y": 3.71, "Fe–Fe": 3.71}, "lowest_mixture_of_other_formulas": [{"formula": "Y4C7", "space_group": "P2_1/c", "share_of_atoms": 0.688, "formation_energy_eV_per_atom": -0.451, "structure_is_from": "the Materials Project"}, {"formula": "Fe", "share_of_atoms": 0.25}, {"formula": "C", "share_of_atoms": 0.062}], "energy_above_that_mixture_meV_per_atom": 28}, "notes_on_the_results": {"notes": ["The states at the Fermi level are averaged over about 0.1 eV. Its bands overlap so little that this average may be what gives it most of them, so they and the Sommerfeld coefficient are only rough.", "Through its 8 C, Y shares faces with 2 Y, edges with 4 Y and 8 Fe, and corners with 8 Y. Through its 4 C, Fe shares edges with 8 Y, and corners with 4 Fe (Fe–C–Fe 147°).", "The relaxed crystal is itself among the listed phases, one built by analogy with a form of TbFeC₂.", "In its magnetic order, a distortion shifts atoms by up to 0.03 Å, which is averaged out in the structure that is given.", "Any gap is under 0.05 eV, as the valence and conduction bands touch or nearly do. They are at most 0.02 eV apart."]}, "run_times": {"relaxation_and_ground_state": ["The learned potential PET-OMat, first guess at the structure, which DFT may not use (4 atoms): 8 s on 4 vCPUs (AMD EPYC).", "r²SCAN single point, 11 runs: from 7 s (4 atoms, 180 k-points, spin-polarised) to 24 s (8 atoms, 400 k-points, spin-polarised, light settings) on 4 vCPUs (AMD EPYC), summing to 3.0 min.", "r²SCAN single point, 10 runs (spin-polarised): from 11 s (8 atoms, 576 k-points, light settings) to 57 s (16 atoms, 1,152 k-points) on 16 vCPUs (AMD EPYC), summing to 3.7 min.", "r²SCAN relaxation, 5 runs (spin-polarised): from 13 s (4 atoms, 800 k-points, 7 steps) to 30 s (16 atoms, 192 k-points, 7 steps) on 16 vCPUs (AMD EPYC), summing to 1.8 min.", "r²SCAN single point with band energies, 3 runs (16 atoms, 1,152 k-points, spin-polarised): from 52 s (bands at 17 k-points) to 2.5 min (bands at 622 k-points) on 16 vCPUs (AMD EPYC), summing to 4.6 min.", "Together these used 2.9 vCPU-hours."]}}